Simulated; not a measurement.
{"formula": "Sc2CrTeO8", "space_group": "Cmmm", "property": "band gap", "method": {"name": "HSE06, without phonons or spin–orbit coupling, but for the values that name the coupling", "program": "dft", "known_error": "In our tests on 44 magnetic insulators of 3d metals, HSE06 missed the measured gap, mostly an edge of absorption, by 0.7 eV on average, and was usually too wide."}, "notes": ["Whether the gap is direct is judged in the zone of the magnetic cell, which is twice as large as the crystal's primitive cell and folds its bands.", "HSE06 can hold up moments and open a false gap in a compound that is really a metal, as many with one d electron or a mixed valence are.", "That is with the moments along c, and is only an estimate, since a magnet's band edges may be other states in the two methods.", "The remaining notes are on the crystal's structure and ground state.", "r²SCAN can choose the wrong magnetic order, or give one to a crystal that really has none."], "structure": {"cell": {"a": 6.495, "b": 6.762, "c": 6.156}, "sites": [["Sc", "4k", 0, 0, 0.2443], ["Cr", "2b", 0.5, 0, 0], ["Te", "2c", 0.5, 0, 0.5], ["O", "4g", 0.2166, 0, 0], ["O", "4h", 0.2075, 0, 0.5], ["O", "8n", 0, 0.316, 0.2559]], "relaxed_in": "r²SCAN", "starting_structure": "a calculated one from the Alexandria database"}, "values": {"band_gap_eV": 2.21, "gap_type": "indirect", "least_direct_gap_eV": 2.44, "band_gap_with_spin_orbit_eV": 2.21}, "ground_state": {"method": "r²SCAN", "program": "dft", "energy_above_hull_meV_per_atom": 76, "band_gap_eV": 0.55, "band_gap_with_spin_orbit_eV": 0.55, "magnetic_order": "antiferromagnetic"}, "notes_on_the_results": {"notes": ["Spin–orbit coupling doesn't change the gap in r²SCAN on this structure, and so is taken not to change HSE06's."]}, "run_times": {"this_property": ["HSE06 single point with band energies (24 atoms, 32 k-points, bands at 3 k-points, spin-polarised): 57 s on 16 vCPUs (AMD EPYC)."]}}